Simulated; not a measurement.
{"formula": "Tl3SrGa3I8", "space_group": "R-3m", "property": "orbital make-up of the electronic states", "method": {"name": "r²SCAN+rVV10, with Löwdin's projections of the states", "program": "our DFT code", "known_error": "In our tests on 61 crystals, our DFT code and VASP agreed within 0.05 eV on a centre and 1 point on a share nine times in ten, but another choice of orbitals often changes a share by 10 to 60% of itself, and typically moves a centre by 0.1 eV, or by 0.3 for an early metal's d and 0.7 for a metal's p."}, "notes": ["Our DFT code projects the states on free atoms' orbitals, made orthogonal by Löwdin's method, and our own script averages over energy, so counts and shares are approximate.", "A shell's centre is the mean energy of the middle 80% of its filled states, over all its element's atoms, and its marks are the means around their 10% and 90% points. Its count includes its share of the bonds, so a formally empty shell has one too.", "Energies are from the valence-band top, and states are counted down to −17 eV. A shell may have gaps between its marks, so its centre is a mean and needn't be a level. Weight in a distant band can pull a mark far out, and the centre too.", "The shares of the highest filled and the lowest empty state are means over any states that are degenerate with them. Those within 0.3 eV can differ, since a flatter band nearby can outweigh that state.", "The rest of the states lies in shells that aren't named, such as most elements' outer s, or in no orbital, as between the atoms. Most metals' empty p shells aren't projected on, so their neighbours' counts and shares take in part of that weight.", "The empty d shell of Sr is projected on for the shares, and not for the counts.", "The d shell of Sr is wide enough to take in part of the neighbours' states, so its weight in the filled states can be too high.", "These states are calculated without spin–orbit coupling, which would split I 5p and Tl 6p.", "The remaining notes are on the crystal's structure and ground state.", "Without spin–orbit coupling, the gap in r²SCAN+rVV10 of a halide of Tl or Pb is typically about 10% too narrow.", "With spin–orbit coupling a gap in r²SCAN+rVV10 is usually too narrow, so it needn't be nearer the real one than the gap without."], "structure": {"cell": {"a": 9.369, "c": 23.922}, "sites": [["Tl", "9d", 0.5, 0, 0.5], ["Sr", "3a", 0, 0, 0], ["Ga", "9e", 0.5, 0, 0], ["I", "6c", 0, 0, 0.2568], ["I", "18h", 0.1677, 0.8323, 0.0771]], "relaxed_in": "r²SCAN+rVV10", "starting_structure": "a calculated one from the Alexandria database"}, "values": {"filled_shells": {"Tl 6s": {"electrons_per_atom": 2.0, "centre_eV": -4.72, "lower_mark_eV": -5.8, "upper_mark_eV": -1.2}, "Tl 6p": {"electrons_per_atom": 1.0, "centre_eV": null, "lower_mark_eV": null, "upper_mark_eV": -1.2}, "Ga 4s": {"electrons_per_atom": 2.0, "centre_eV": -3.72, "lower_mark_eV": -5.5, "upper_mark_eV": -0.6}, "Ga 4p": {"electrons_per_atom": 1.1, "centre_eV": null, "lower_mark_eV": null, "upper_mark_eV": -1.8}, "I 5p": {"electrons_per_atom": 5.3, "centre_eV": -2.33, "lower_mark_eV": -4.1, "upper_mark_eV": -1.2}}, "shares_within_0.3_eV_of_the_valence_band_top_percent": {"I 5p": 52, "Ga 4s": 27, "Tl 6s": 13, "Sr 4d": 3, "Tl 6p": 2, "Ga 4p": 1, "the rest": 1}, "shares_within_0.3_eV_of_the_conduction_band_bottom_percent": {"Tl 6p": 48, "Ga 4p": 32, "I 5p": 3, "the rest": 16}, "shares_of_the_highest_filled_state_percent": {"I 5p": 54, "Ga 4s": 27, "Tl 6s": 15, "Sr 4d": 3, "the rest": 1}, "shares_of_the_lowest_empty_state_percent": {"Tl 6p": 49, "Ga 4p": 33, "the rest": 18}}, "ground_state": {"method": "r²SCAN+rVV10", "program": "our DFT code", "energy_above_hull_meV_per_atom": 90, "magnetic_order": "none"}, "notes_on_the_results": {"notes": ["Part of Tl 6p lies far down, among the s bands, which pull its lower mark down to −12.6 eV, and can pull its centre too, which comes out at −4.02 eV, so neither is given as a value.", "Part of Ga 4p lies far down, among the s bands, which pull its lower mark down to −12.6 eV, and can pull its centre too, which comes out at −4.00 eV, so neither is given as a value."]}, "run_times": {"this_property": ["Our DFT code, r²SCAN+rVV10 single point with density of states, 2 runs (15 atoms, 4×4×4 k-mesh, 8×8×8 k-mesh for the density of states): 25 to 55 s each on 16 vCPUs.", "Of these, the runs added for the analysis of the shells (methods run: r²SCAN+rVV10) used 6.7 vCPU-minutes.", "Of these, the runs added for the analysis of the band edges (methods run: r²SCAN+rVV10) used 15 vCPU-minutes.", "A calculation may also rest on runs that weren't added for it."]}}